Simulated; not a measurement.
{"material": "amorphous Al₆₁P₂₅Si₁₄ oxide", "family": "silicate glasses and oxynitrides", "design": {"base": "Al", "second": "Si", "second_percent": 14, "third": "P", "third_percent": 25, "fourth": null, "fourth_percent": 0, "nitrogen": 0}, "nominal_atomic_percent": {"Al": 21.63, "O": 64.54, "P": 8.87, "Si": 4.96}, "method": "One cell of this glass, which learned potentials quenched from the melt and DFT then relaxed. One cell's values scatter about the glass's. Springs kept the hot anions from pairing. So fast a quench leaves more disorder than a real glass has, and the composition may really crystallise or unmix. VASP then calculated the cells in r²SCAN+rVV10 at one k-point, without spin. A cell counts as relaxed if no force is over 0.15 eV/Å. A learned potential proposes how the ions follow a strain or a field, and directions in which it slides are pinned. That can leave one cell's modulus a fifth too high. The moduli are Voigt's averages, an upper bound. Neighbours are counted within 1.32 times the cation's usual distance to its three nearest anions, and their means are over the cations. The mean bond length averages each kind of bond's median. The formation energy is from the elements' crystals and molecules, whose runs had their own cutoff and k-meshes, with no correction. The electrons' responses are plain r²SCAN's. The spectrum is of independent electrons on a finer mesh, with the empty bands raised by HSE06's shift. Tauc's line is fitted where α is 30,000 to 200,000 per cm, and no gap is given where it ends well below the cells' lowest transitions. The index is at 633 nm, from ε∞ in a finite field, with that spectrum's dispersion.", "check_against_measurements": {"summary": "Against measurements on dense films and bulk glasses of oxides and oxynitrides, this method's mean error, and its root-mean-square error in a change, were: density 1% low and 5% (45 cases); Young's modulus 18% low and 21% (29 cases); index 1% high and 3% (34 cases); dielectric constant κ 3% low and 37% (76 cases); Tauc gap 13% low and 23% (31 cases, and 1 with no value). Over amorphous materials of all sorts, they were 1% high and 2% for 50 bond lengths, and 1% high and 13% for 53 coordination numbers. No formation energy or thermal conductivity was compared.", "properties": {"density": {"bar": "met", "least_change_taken_as_resolved": "12%"}, "Young's modulus": {"bar": "missed, with an error in a change of 21% (23% among films), against a bar of 11% and 64% for predicting no change", "least_change_taken_as_resolved": "26%"}, "refractive index": {"bar": "missed, with an error in a change of 4.1% among films, against a bar of 3.5% and 19% for predicting no change", "least_change_taken_as_resolved": "7%"}, "dielectric constant κ": {"bar": "missed, with an error in a change of 37% (45% among films), against a bar of 15% and 90% for predicting no change", "least_change_taken_as_resolved": "45%"}, "Tauc gap": {"bar": "missed, with an error in a change of 23%, against a bar of 9% and 39% for predicting no change", "least_change_taken_as_resolved": "26%"}, "mean bond length": {"bar": "missed, with an error in a change of 2.7% among films, against a bar of 2% and 22% for predicting no change", "least_change_taken_as_resolved": "4%"}, "mean coordination number": {"bar": "missed, with an error in a change of 13% (15% among films), against a bar of 10% and 69% for predicting no change", "least_change_taken_as_resolved": "17%"}}}, "atoms_in_the_cell": {"Al": 21, "O": 64, "P": 9, "Si": 5}, "density_g_per_cm3": 2.698, "youngs_modulus_gpa": 94.985, "mean_coordination": 4.171, "mean_bond_length_angstrom": 1.696, "formation_energy_ev_per_atom": -2.96, "static_dielectric_constant": 5.334, "refractive_index": 1.562, "tauc_gap_ev": 6.533, "bulk_modulus_gpa": 61.396, "shear_modulus_gpa": 38.234, "electronic_dielectric_constant": 2.41, "hse06_gap_between_levels_at_gamma_ev": 5.582, "failures": [], "structure_from_the_learned_potential": {"cubic_cell_side_angstrom": 10.709, "positions_angstrom": {"Al": [[1.52, 2.886, 4.303], [0.953, 5.577, 7.803], [0.043, 5.145, 4.826], [5.496, 3.75, 7.5], [9.674, 0.222, 9.508], [6.613, 6.35, 8.716], [3.294, 7.766, 10.69], [7.433, 3.518, 9.779], [8.189, 6.544, 3.888], [1.47, 1.608, 0.022], [10.137, 9.449, 6.132], [4.375, 1.02, 9.369], [5.135, 6.141, 3.973], [10.396, 3.108, 8.744], [5.275, 2.474, 1.198], [9.859, 5.684, 10.305], [7.534, 4.061, 4.809], [2.841, 2.916, 8.176], [6.96, 1.245, 3.527], [0.563, 8.223, 9.014], [0.657, 9.241, 0.923]], "O": [[1.823, 8.754, 7.904], [10.517, 9.518, 9.953], [4.453, 0.93, 0.568], [8.619, 10.178, 5.62], [3.895, 5.304, 4.819], [10.58, 5.131, 1.043], [6.43, 10.62, 4.56], [1.236, 3.984, 8.532], [4.003, 8.832, 6.73], [0.611, 1.591, 5.024], [7.284, 7.088, 2.148], [7.566, 0.188, 2.297], [6.535, 7.073, 10.387], [6.074, 0.311, 9.178], [3.939, 9.015, 1.018], [2.785, 1.998, 9.698], [7.691, 2.203, 8.624], [1.11, 2.788, 1.18], [6.635, 3.864, 6.266], [9.176, 4.134, 9.605], [5.633, 6.813, 7.361], [0.252, 6.448, 9.143], [0.277, 8.952, 4.721], [10.209, 2.467, 7.102], [0.863, 6.581, 4.203], [10.3, 5.671, 6.629], [3.613, 0.099, 2.951], [1.074, 8.371, 2.442], [5.315, 1.892, 2.939], [7.823, 2.552, 4.053], [9.054, 5.012, 4.434], [6.723, 5.455, 4.011], [6.816, 0.824, 6.794], [4.203, 1.243, 5.188], [4.698, 2.387, 8.32], [4.208, 3.83, 1.079], [2.921, 2.448, 3.379], [1.898, 0.038, 0.865], [1.964, 1.832, 7.075], [2.291, 5.049, 2.029], [2.283, 6.237, 6.933], [9.836, 9.908, 1.724], [8.276, 6.468, 8.214], [0.052, 1.602, 9.621], [0.451, 3.926, 3.38], [8.381, 7.259, 5.578], [6.567, 9.105, 6.589], [8.937, 7.021, 0.223], [3.928, 8.032, 9.083], [10.044, 8.208, 7.401], [5.299, 7.671, 4.771], [3.541, 6.031, 0.109], [6.754, 2.887, 0.502], [0.195, 0.078, 6.98], [1.596, 8.122, 10.582], [4.564, 6.027, 2.319], [9.529, 7.54, 3.2], [6.304, 4.608, 8.927], [8.59, 0.617, 0.126], [3.491, 10.422, 8.618], [7.655, 9.086, 0.629], [1.598, 4.215, 5.512], [3.718, 4.16, 7.15], [8.425, 10.572, 8.346]], "P": [[7.137, 10.303, 5.837], [8.458, 10.317, 1.247], [7.213, 0.793, 8.327], [0.248, 7.87, 3.628], [3.307, 9.01, 8.094], [0.576, 1.495, 6.556], [7.577, 7.488, 0.732], [3.984, 1.4, 3.758], [3.687, 5.224, 1.393]], "Si": [[3.5, 10.49, 1.345], [0.875, 4.217, 1.825], [5.364, 7.984, 6.316], [9.138, 6.87, 6.928], [2.946, 5.092, 6.037]]}}, "structure_relaxed_by_dft": {"cubic_cell_side_angstrom": 10.734, "positions_angstrom": {"Al": [[1.54, 2.91, 4.314], [0.946, 5.585, 7.82], [0.038, 5.157, 4.834], [5.502, 3.771, 7.526], [9.691, 0.218, 9.545], [6.63, 6.372, 8.73], [3.291, 7.777, 10.718], [7.453, 3.538, 9.799], [8.213, 6.552, 3.89], [1.468, 1.613, 0.012], [10.16, 9.47, 6.145], [4.384, 1.023, 9.379], [5.147, 6.165, 3.992], [10.411, 3.111, 8.763], [5.279, 2.474, 1.185], [9.898, 5.696, 10.333], [7.54, 4.079, 4.83], [2.847, 2.924, 8.196], [6.969, 1.246, 3.52], [0.56, 8.24, 9.037], [0.664, 9.255, 0.926]], "O": [[1.824, 8.787, 7.937], [10.539, 9.537, 9.974], [4.451, 0.933, 0.557], [8.633, 10.194, 5.659], [3.906, 5.338, 4.849], [10.627, 5.146, 1.039], [6.462, 10.66, 4.579], [1.231, 3.989, 8.55], [3.998, 8.839, 6.756], [0.627, 1.618, 5.037], [7.315, 7.073, 2.137], [7.621, 0.173, 2.331], [6.569, 7.099, 10.402], [6.087, 0.328, 9.196], [3.929, 9.032, 1.019], [2.781, 1.986, 9.703], [7.71, 2.216, 8.653], [1.139, 2.796, 1.176], [6.643, 3.883, 6.29], [9.202, 4.152, 9.623], [5.643, 6.843, 7.381], [0.242, 6.465, 9.153], [0.253, 8.963, 4.721], [10.239, 2.461, 7.124], [0.852, 6.597, 4.216], [10.326, 5.686, 6.638], [3.597, 0.116, 2.934], [1.07, 8.383, 2.449], [5.322, 1.871, 2.922], [7.797, 2.574, 4.054], [9.071, 5.013, 4.452], [6.737, 5.484, 4.045], [6.844, 0.825, 6.822], [4.218, 1.22, 5.177], [4.712, 2.408, 8.349], [4.217, 3.835, 1.078], [2.944, 2.466, 3.4], [1.892, 0.036, 0.85], [1.967, 1.842, 7.094], [2.308, 5.052, 2.036], [2.282, 6.251, 6.966], [9.87, 9.912, 1.726], [8.285, 6.487, 8.21], [0.036, 1.606, 9.651], [0.464, 3.941, 3.386], [8.421, 7.289, 5.573], [6.563, 9.142, 6.598], [8.965, 7.028, 0.216], [3.92, 8.038, 9.107], [10.072, 8.228, 7.415], [5.304, 7.703, 4.782], [3.558, 6.047, 0.129], [6.76, 2.893, 0.488], [0.204, 0.08, 6.967], [1.589, 8.125, 10.607], [4.58, 6.007, 2.342], [9.555, 7.538, 3.19], [6.322, 4.628, 8.946], [8.607, 0.595, 0.141], [3.524, 10.433, 8.635], [7.682, 9.092, 0.663], [1.604, 4.24, 5.523], [3.723, 4.169, 7.169], [8.445, 10.61, 8.38]], "P": [[7.154, 10.336, 5.859], [8.489, 10.325, 1.266], [7.233, 0.805, 8.355], [0.242, 7.881, 3.63], [3.309, 9.026, 8.122], [0.587, 1.5, 6.566], [7.609, 7.495, 0.73], [3.993, 1.398, 3.753], [3.701, 5.226, 1.403]], "Si": [[3.495, 10.516, 1.33], [0.889, 4.223, 1.827], [5.367, 8.011, 6.331], [9.161, 6.89, 6.934], [2.952, 5.114, 6.061]]}}, "run_times": ["melt and quench on the learned potential PET-MAD-S 1.6 (with VASP's single points, to correct its pressure), 6 runs (99 to 104 atoms): 5,764 to 6,288 s each on 4 vCPUs (AMD EPYC).", "r²SCAN+rVV10 relaxation in VASP, 6 runs (99 to 104 atoms): 191 to 401 s each on 16 vCPUs (AMD EPYC, Intel Xeon).", "r²SCAN response to a field in VASP, 4 runs (99 to 104 atoms): 977 to 1,366 s each on 16 vCPUs (AMD EPYC).", "r²SCAN+rVV10 force constants in VASP, 4 runs (99 to 104 atoms): 395 to 667 s each on 16 vCPUs (AMD EPYC, Intel Xeon).", "r²SCAN+rVV10 elastic constants in VASP, 6 runs (99 to 104 atoms): 562 to 1,128 s each on 16 vCPUs (AMD EPYC, Intel Xeon).", "HSE06 levels in VASP, 4 runs (99 to 104 atoms): 111 to 160 s each on 16 vCPUs (AMD EPYC, Intel Xeon).", "r²SCAN optical spectrum in VASP, 4 runs (99 to 104 atoms): 382 to 543 s each on 16 vCPUs (AMD EPYC, Intel Xeon)."]}